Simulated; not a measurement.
{"formula": "La7Mo7O30", "space_group": "R-3", "property": "infrared spectrum", "method": {"name": "PBEsol+U (U = 4.38 eV on Mo), from the harmonic vibrations at Γ and the Born charges", "program": "dft", "known_error": "In our tests of r²SCAN on 200 measured infrared and Raman lines of 41 crystals, half of the frequencies were within 1.6% and nine in ten within 7%, soft ones worst, but no intensity was compared with a measurement; none of those tests was in PBEsol+U."}, "notes": ["By symmetry, the optical modes are 21Ag + 21Eg, seen in Raman spectra alone; and 22Au + 22Eu, seen in infrared spectra alone.", "The lines are at their harmonic, transverse frequencies. Stability away from Γ wasn't calculated. Only some are described one by one, mostly the strongest. Intensities are areas, averaged over directions and for a mole of the formula as it's written. A relative one has the largest as 100, and is null where symmetry forbids the line. Brackets give the direction of the field that is absorbed. Only the main shares of the kinetic energy are given. A line with no motion named may still stretch bonds.", "The remaining notes are on the crystal's structure and ground state.", "The gap in r²SCAN+U may be too narrow, but a U on Mo or W can also open a gap in a crystal that is really a metal.", "r²SCAN+U can choose the wrong magnetic order, or give one to a crystal that really has none."], "caution": "The crystal's structure or ground state is in some doubt; see the notes after the results.", "values": {"infrared_active_lines": 44, "strongest_line_cm-1": 590, "its_intensity_km_per_mol": 7355, "total_intensity_km_per_mol": 56942, "highest_polar_longitudinal_frequency_cm-1": 854, "lines": [{"frequency_cm-1": 62, "symmetry": "Ag", "relative_intensity": null, "raman_active": true, "kinetic_energy": "La 74%, Mo 16%"}, {"frequency_cm-1": 322, "symmetry": "Eu (⊥ c)", "relative_intensity": 34, "raman_active": false, "kinetic_energy": "O 88%"}, {"frequency_cm-1": 329, "symmetry": "Au (∥ c)", "relative_intensity": 29, "raman_active": false, "kinetic_energy": "O 69%, Mo 30%"}, {"frequency_cm-1": 370, "symmetry": "Eu (⊥ c)", "relative_intensity": 33, "raman_active": false, "kinetic_energy": "O 78%, Mo 20%"}, {"frequency_cm-1": 461, "symmetry": "Eu (⊥ c)", "relative_intensity": 62, "raman_active": false, "kinetic_energy": "O 95%"}, {"frequency_cm-1": 590, "symmetry": "Eu (⊥ c)", "relative_intensity": 100, "raman_active": false, "kinetic_energy": "O 91%", "motion": "stretches Mo–O"}, {"frequency_cm-1": 621, "symmetry": "Au (∥ c)", "relative_intensity": 48, "raman_active": false, "kinetic_energy": "O 87%", "motion": "stretches Mo–O"}, {"frequency_cm-1": 702, "symmetry": "Au (∥ c)", "relative_intensity": 65, "raman_active": false, "kinetic_energy": "O 85%, Mo 15%", "motion": "stretches Mo–O"}, {"frequency_cm-1": 712, "symmetry": "Eu (⊥ c)", "relative_intensity": 64, "raman_active": false, "kinetic_energy": "O 87%", "motion": "stretches Mo–O"}, {"frequency_cm-1": 858, "symmetry": "Ag", "relative_intensity": null, "raman_active": true, "kinetic_energy": "O 92%", "motion": "stretches Mo–O"}], "all_absorbing_lines_cm-1": [73, 76, 87, 94, 106, 112, 124, 137, 150, 159, 172, 173, 191, 195, 212, 224, 225, 229, 238, 242, 282, 284, 309, 322, 329, 349, 367, 370, 392, 401, 418, 422, 461, 493, 526, 545, 590, 621, 702, 712, 732, 746, 828, 836], "their_relative_intensities": [0, 11, 5, 0, 8, 5, 7, 18, 6, 12, 12, 2, 3, 0, 0, 4, 29, 4, 9, 21, 12, 1, 20, 34, 29, 4, 27, 33, 3, 20, 11, 5, 62, 0, 14, 7, 100, 48, 65, 64, 20, 11, 27, 0]}, "structure": {"cell": {"a": 17.083, "c": 6.872}, "sites": [["La", "3a", 0, 0, 0], ["La", "18f", 0.0136, 0.2168, 0.3296], ["Mo", "3b", 0, 0, 0.5], ["Mo", "18f", 0.0088, 0.1964, 0.8291], ["O", "18f", 0.0373, 0.9279, 0.3048], ["O", "18f", 0.0421, 0.4224, 0.6622], ["O", "18f", 0.0522, 0.5936, 0.9738], ["O", "18f", 0.0558, 0.8832, 0.9595], ["O", "18f", 0.0951, 0.2391, 0.6396]], "relaxed_in": "r²SCAN+U (U = 2.7 eV on Mo)", "starting_structure": "a calculated one from the Materials Project"}, "ground_state": {"method": "r²SCAN+U", "program": "dft", "energy_above_hull_meV_per_atom": 1, "magnetic_order": "ferromagnetic", "kind_of_order_is_decided_in_this_method": false}, "notes_on_the_results": {"notes": ["Perturbation theory here doesn't take r²SCAN+U with spin, so the crystal was relaxed again in PBEsol+U, with a U of 4.38 eV on Mo. These results are for that crystal, and the structure that is given is the one from which it began. The new cell is 2.0% smaller, and its gap on the k-mesh is 1.05 eV.", "The Born charges, as means over directions and each element's atoms, are 4.60 for La, 6.20 for Mo and −2.52 for O.", "The remaining notes are on the crystal's structure and ground state.", "The magnetic order is undecided, since the lowest states are too close to rank with confidence.", "The gap depends on the order: in r²SCAN+U and on the same k-points, another state, with opposed spins and no net moment, has a gap that is 0.07 eV wider."]}, "run_times": {"this_property": ["PBEsol+U single point (44 atoms, 20 k-points, spin-polarised): 50 s on 4 vCPUs (AMD EPYC 9R45).", "PBEsol+U single point (44 atoms, 112 k-points, spin-polarised): 10 s on one H100 GPU.", "PBEsol+U relaxation (44 atoms, 20 k-points, spin-polarised, 10 steps): 22 s on one H100 GPU.", "PBEsol+U single point with band energies, 3 runs (44 atoms, 112 k-points, spin-polarised): from 11 s (bands at 19 k-points) to 12 s (bands at 33 k-points) on one H100 GPU, summing to 34 s.", "PBEsol+U DFPT Γ-point phonons, permittivity and Born charges with their ground state (44 atoms, 54 k-points, 96-point k-mesh for the field's response in a reduced basis, spin-polarised): 51 min on 32 vCPUs (AMD EPYC).", "Together these used 27 vCPU-hours and 66 s of an H100."]}}